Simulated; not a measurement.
{"formula": "SrLa4Co2", "space_group": "P-1", "property": "orbital make-up of the electronic states", "method": {"name": "r²SCAN, with Löwdin's projections of the states", "program": "our DFT code", "known_error": "In our tests on 61 crystals, our DFT code and VASP agreed within 0.05 eV on a centre and 1 point on a share nine times in ten, but another choice of orbitals often changes a share by 10 to 60% of itself, and typically moves a centre by 0.1 eV, or by 0.3 for an early metal's d and 0.7 for a metal's p."}, "notes": ["Our DFT code projects the states on free atoms' orbitals, made orthogonal by Löwdin's method, and our own script averages over energy, so counts and shares are approximate.", "The remaining notes are on the crystal's structure and ground state.", "r²SCAN puts the magnetic metals Cr, Fe and Co too low in energy beside many of their compounds, so one that has been made can seem unstable, most of all where that element is among its competing phases."], "caution": "The crystal's structure or ground state is in some doubt; see the notes after the results.", "structure": {"cell": {"a": 4.064, "b": 5.891, "c": 10.314, "alpha": 79.35, "beta": 82.82, "gamma": 86.96}, "sites": [["Sr", "1a", 0, 0, 0], ["La", "2i", 0.1614, 0.1325, 0.6128], ["La", "2i", 0.4132, 0.4388, 0.2719], ["Co", "2i", 0.2259, 0.6458, 0.544]], "relaxed_in": "r²SCAN", "starting_structure": "a calculated one from the Alexandria database"}, "values": {"filled_shells": null, "shares_at_the_fermi_level_percent": null}, "ground_state": {"method": "r²SCAN", "program": "our DFT code", "energy_above_hull_meV_per_atom": 102, "magnetic_order": "antiferromagnetic"}, "notes_on_the_results": {"notes": ["A run for this analysis departs from the ground state's: a moment differs by 0.30 μB. So one of the two isn't converged, or they are in different states. For that reason its figures, which follow, don't count as the crystal's values. Filled states per atom, of the shells that this analysis covers, with their centre, and in brackets their mean energies around the 10% and the 90% mark: La 5d, 2.4 electrons at −1.53 eV (−2.81 to −0.34); La 4f, 0.2 electrons at −1.42 eV (−2.41 to −0.35); Co 3d, 7.9 electrons at −1.69 eV (−2.40 to −0.91). Energies are from the Fermi level, and states are counted down to −12 eV, or −17 for La 5d. A shell may have gaps between its marks, and a little weight in a distant band can pull either one far out. The d shell of La is wide enough to take in part of its neighbours' states, so its count can be too high. The f shell of La is empty in the free atom, so what is counted in it is mixed in from other states, and depends much on the projection.", "A run for this analysis departs from the ground state's: a moment differs by 0.30 μB. So one of the two isn't converged, or they are in different states. For that reason its figures, which follow, don't count as the crystal's values. States at the Fermi level, per eV and per atom of each element: Sr 4d 0.789, La 5d 0.585, La 4f 0.053 and Co 3d 0.268. So the states there are 17% Sr 4d, 49% La 5d, 4% La 4f, 11% Co 3d and 19% in other orbitals. The d shells of Sr and La are wide enough to take in part of their neighbours' states, so their shares can be too high. The f shell of La is empty in the free atom, so its share depends much on the projection. All the states, of both spins, per eV and atom: 0.682 at the Fermi level. Below it they average 0.791 over 0.3 eV and 1.295 over 1.5 eV, and above it 0.999 and 1.410. Within 1.5 eV of the Fermi level, and averaged over about 0.1 eV, that density is highest (2.26) at −1.25 eV, and stays above half of that from −2.33 to −0.73 eV, which reaches beyond those 1.5 eV. It is lowest (0.68) at the Fermi level.", "The remaining notes are on the crystal's structure and ground state.", "The crystal's relaxation began in space group C2/m with 7 atoms in the primitive cell, and didn't keep that symmetry.", "DFT often gives a metal weak moments that the real one lacks, so this one's may not be real.", "Against the structure on which the magnetic orders were first compared, the lowest one's relaxation strains the crystal by up to 18.5% and shifts atoms by up to 0.91 Å."]}, "run_times": {"this_property": ["Our DFT code, r²SCAN single point with density of states, 4 runs (14 atoms, 144 k-points, 770-point k-mesh for the density of states, spin-polarised): 2.7 to 6.9 min each on 32 vCPUs (AMD EPYC), summing to 20 min.", "Our DFT code, r²SCAN single point with density of states, 4 runs (14 atoms, 432 k-points, 770-point k-mesh for the density of states, spin-polarised): 15 to 41 min each on 16 vCPUs (AMD EPYC), summing to 1.9 h.", "Together these used 40 vCPU-hours.", "Of these, the runs added for the analysis of the shells (methods run: r²SCAN) used 23 vCPU-hours.", "Of these, the runs added for the analysis of the Fermi level (methods run: r²SCAN) used 17 vCPU-hours.", "A calculation may also rest on runs that weren't added for it."]}}